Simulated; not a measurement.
{"formula": "Na2FeSnO4", "space_group": "P2/m", "property": "magnetic ordering temperature, exchange couplings and magnons", "method": {"name": "r²SCAN+U (U = 2.5 eV on Fe) fit to collinear orders' energies, with a classical Monte Carlo", "program": "The DFT code and UppASD 6.0.2", "known_error": "On oxides and fluorides with a U it was mostly too low, and came within a quarter of the measured ordering temperature for 7 of 9 in our first test but only 1 of 11 in a second, where it gave 0.1 to 2 times the measured one, and it was far too high for a ferromagnetic iodide."}, "notes": ["The couplings are from the energies of collinear orders, with the relaxed crystal held. 20 runs were made, in cells of up to 32 atoms. The k-meshes have 24 to 60 points.", "The magnons are from linear spin-wave theory without anisotropy.", "The Curie–Weiss temperature is much rougher than an ordering temperature, and can have the wrong sign where couplings compete.", "A coupling's neighbours are the number of such pairs that an atom of its first site has, on average.", "With the same couplings, quantum spins S would have mean-field and Curie–Weiss temperatures (S + 1)/S times as large as these classical ones.", "With a U the couplings and magnons may still be too strong. Classical spins order too low, which can hide that in the temperature.", "The values leave out spin–orbit coupling.", "The remaining notes are on the crystal's structure and ground state.", "In our tests on oxides, the gap in r²SCAN with a U missed measured ones by 0.5 eV on average, and was about as often too wide as too narrow.", "r²SCAN+U can choose the wrong magnetic order, or give one to a crystal that really has none."], "caution": "Some of these results are doubtful; see the notes after them.", "values": {"neel_temperature_K": 15, "mean_field_temperature_K": 35, "curie_weiss_temperature_K": 12, "model_keeps_the_order": true, "magnon_bandwidth_meV": 8.4, "fastest_magnon_speed_km_per_s": 1.2, "slowest_magnon_speed_km_per_s": 0.06, "mean_spins_with_what_they_induce_μB": {"Fe": 4.0}, "chief_couplings": [{"pair": "Fe–Fe", "distance_Å": 3.15, "neighbours": 2, "spins": "parallel", "J_meV": 3.45}, {"pair": "Fe–Fe", "distance_Å": 5.52, "neighbours": 2, "spins": "opposed", "J_meV": -0.35}, {"pair": "Fe–Fe", "distance_Å": 6.3, "neighbours": 2, "spins": "parallel", "J_meV": -0.38}, {"pair": "Fe–Fe", "distance_Å": 6.36, "neighbours": 4, "spins": "opposed", "J_meV": -0.54}, {"pair": "Fe–Fe", "distance_Å": 6.46, "neighbours": 2, "spins": "opposed", "J_meV": -0.08}, {"pair": "Fe–Fe", "distance_Å": 6.5, "neighbours": 4, "spins": "parallel", "J_meV": -0.04}]}, "structure": {"cell": {"a": 5.521, "b": 3.152, "c": 5.683, "beta": 109.61}, "sites": [["Na", "1a", 0, 0, 0], ["Na", "1e", 0.5, 0.5, 0], ["Fe", "1f", 0, 0.5, 0.5], ["Sn", "1g", 0.5, 0, 0.5], ["O", "2m", 0.2479, 0, 0.6967], ["O", "2n", 0.2773, 0.5, 0.2834]], "relaxed_in": "r²SCAN+U (U = 2.5 eV on Fe)", "starting_structure": "a calculated one from the Alexandria database"}, "ground_state": {"method": "r²SCAN+U", "program": "dft", "energy_above_hull_meV_per_atom": 9, "magnetic_order": "antiferromagnetic"}, "notes_on_the_results": {"notes": ["They are fitted to E = −Σ J e·e over pairs of unit vectors, so a positive J favours parallel spins. There are 7 couplings, out to 6.5 Å, which take in those of longer bonds. Of the couplings, 1 is too small to tell from none, and taken as none. The fit misses the energies by 0.03 meV per spin, where those energies span 9.2 meV per spin.", "All of one atom's couplings add up to: Fe +9.02 meV. In such a sum each counts as positive where it favours this order. In the model, parallel spins lie 3.0 meV per spin above this order, with the structure held.", "In the model this order is stable against every small turn, so no spiral, canting or other order lies lower.", "In one direction its order has next to no stiffness, since its layers or chains are hardly coupled or since couplings cancel, and a lone layer or chain of such spins never quite orders. So the Monte Carlo's figure is only an estimate: the temperature at which the order spreads across the finite sample that was simulated, or across one of its layers. Whether and where the real crystal orders would depend on its anisotropy and on quantum fluctuations, which are left out.", "The remaining notes are on the crystal's structure and ground state.", "The lowest calculated mixture of competing phases rests on the fitted energy of Fe, with which that metal's compounds are usually off by 0.1 eV for each of its atoms, and seldom by over 0.3. Alloys and other metal-rich compounds of Fe are left out in r²SCAN+U, and one of them might lower the mixture."]}, "run_times": {"this_property": ["r²SCAN+U single point, 14 runs (16 atoms, spin-polarised): from 19 s (48 k-points) to 26 s (60 k-points) on 4 vCPUs (Intel Xeon), summing to 5.2 min.", "r²SCAN+U single point, 6 runs (32 atoms, spin-polarised): from 12 s (32 k-points) to 23 s (24 k-points) on 16 vCPUs, summing to 97 s.", "UppASD, classical Heisenberg Monte Carlo temperature scan with the model's ground state and spin waves (2 spins and 16 couplings per cell, supercells of some thousands of spins): 34 s on 16 vCPUs (AMD EPYC).", "Together these used 56 vCPU-minutes."]}}